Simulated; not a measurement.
{"formula": "NiIr5Ga6", "space_group": "P2/m", "property": "optical response and colour of a metal", "method": {"name": "r²SCAN", "program": "dft", "known_error": "In our tests on 21 metals, its reflectance near 633 nm missed the measured one by 4 percentage points in the median, but by 19 to 28 in copper, TiN and AuAl₂, and in an earlier test by 38 in VN."}, "notes": ["The spectrum is that of independent particles, without local fields or spin–orbit coupling. The free electrons' damping isn't calculated, but taken as 0.1 eV. The transitions between bands are smeared by 0.1 eV, and their lifetimes, which would smooth peaks and dips, are left out.", "A reflectance is a flat surface's at normal incidence, and the colour is that of its mirror reflection in daylight. They and ε are means over polarisations. The film is free-standing and has that mean ε, and the sunlight is AM1.5G. The sphere is far smaller than the wavelength, and a value for a range is a mean over photon energy.", "The lowest plasmon is taken as the first energy at which ε₁ rises through zero with an ε₂ under 2, or under 5 if that zero is sharp. The strongest peak of energy loss can lie far higher. Over 8 eV ε₁ often grazes zero, so the plasmon can be many eV wide, and another zero could have counted. Its energy hasn't been tested against measurement."], "values": {"unscreened_plasma_energy_of_free_electrons_eV": 5.14, "least_unscreened_plasma_energy_over_polarisations_eV": 4.04, "polarisation_of_plasmon_and_onset": "in the direction in which the crystal conducts best", "lowest_plasmon_eV": 20.48, "interband_onset_eV": null, "reflectance_percent": {"450 nm": 44, "550 nm": 48, "633 nm": 52, "650 nm": 53}, "permittivity_at_633_nm": {"ε1": -0.14, "ε2": 14}, "interband_ε2": {"0.5 eV": 65, "0.75 eV": 41, "1 eV": 28, "1.25 eV": 18, "1.5 eV": 16, "2 eV": 14, "3 eV": 12, "5 eV": 7.4}, "plasmonic_quality_−ε1/ε2_at_633_nm": 0.01, "colour_CIELAB": {"L*": 75, "a*": 2, "b*": 4, "C*": 5}, "sunlight_absorbed_by_an_opaque_piece_percent": 42, "daylight_through_a_10_nm_film_percent": 32, "width_of_hyperbolic_range_eV": 0.0, "absorption_of_a_small_sphere_in_water_um2_per_um3": {"400 to 700 nm": 17, "700 to 1350 nm": 5.9}, "mean_interband_ε2_from_800_to_2500_nm": 31}, "structure": {"cell": {"a": 4.341, "b": 5.818, "c": 6.645, "beta": 102.77}, "sites": [["Ni", "1a", 0, 0, 0], ["Ir", "1b", 0, 0.5, 0], ["Ir", "2m", 0.3182, 0, 0.6702], ["Ir", "2n", 0.3235, 0.5, 0.6642], ["Ga", "2j", 0.5, 0.2453, 0], ["Ga", "4o", 0.1758, 0.2482, 0.3289]], "relaxed_in": "r²SCAN", "starting_structure": "a calculated one from the Alexandria database"}, "ground_state": {"method": "r²SCAN", "program": "dft", "energy_above_hull_meV_per_atom": 30, "magnetic_order": "none"}, "notes_on_the_results": {"notes": ["The free electrons' plasma energy is 5.14 eV (6.5 at 33° from a, 4.6 at 20° from c and 4.0 along b). The plasmon is given for light polarised in the direction in which the crystal conducts best. That polarisation's ε₁ first rises through zero at 2.88 eV, but with an ε₂ of 10 that is too damped to count as a plasmon. The lowest zero that is sharp, or has little loss, is the plasmon at 20.48 eV.", "Up to 8 eV, the mean ε₂ of the transitions between bands has a local peak of 13 at 7.3 eV. For light polarised in the direction in which the crystal conducts best, the ε₂ of the transitions between bands is already over 1 at 0.3 eV, the lowest energy that is looked at, so no onset is given. A clear window, in which it stays under 1 just above the plasmon, is looked for only where the plasmon lies under 5 eV.", "At 633 nm, by axis, ε is −8.9 + 11i at 41° from a, 3.5 + 15i along b and 5.0 + 16i at 29° from c. Depending on the polarisation, the reflectance runs from 46 to 65%, a contrast of 19 points.", "The absorption of a small sphere of it in water has no strong, clear peak between 0.5 and 5 eV, but rises to 45 μm² per μm³ by 5 eV. The sphere's plasmon needs ε₁ near −3.5 and a small ε₂.", "From 1.40 eV to 2.90 eV, ε₁ is negative for one polarisation and positive for another, and that is the widest of several such stretches. But to count as hyperbolic it has to be larger in size than ε₂ in both, and no such range is 0.05 eV wide. Within that stretch it comes nearest at 2.16 eV, where ε is −5.3 + 10i at 40° from a and 5.3 + 16i at 27° from c."]}, "run_times": {"this_property": ["r²SCAN single point with independent-particle optics (12 atoms, 350 k-points, 175-point k-mesh for the optics, 174 bands, k·p interpolation between the k-points): 73 s on 16 vCPUs (AMD EPYC)."]}}